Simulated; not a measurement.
{"formula": "Sr2SnS5", "space_group": "P2_12_12", "property": "electric field gradients and quadrupole couplings", "method": {"name": "r²SCAN", "program": "dft", "known_error": "In our tests on 74 crystals, 83 quadrupole couplings of various elements lay typically 10% from the measured ones, and within 25% four times in five, though small ones can be far off."}, "notes": ["The gradients are for atoms at rest. Vzz is the tensor's principal value of largest size. A coupling is the size of eQVzz/h, for the isotope's tabulated quadrupole moment Q (Stone, IAEA, INDC(NDS)-0833, 2021). A site's number counts its element's sites in the structure's order.", "Spin–orbit coupling is left out, which can move the gradients at and beside Sn. In our tests it moved some heavy elements' by next to nothing, and Bi's in Bi₂Se₃ by over half.", "The remaining notes are on the crystal's structure and ground state.", "The gap in r²SCAN is typically 20 to 30% too narrow, by our tests."], "caution": "Some of these results are doubtful; see the notes after them.", "structure": {"cell": {"a": 11.652, "b": 15.9, "c": 8.354}, "sites": [["Sr", "4c", 0.1143, 0.1775, 0.2452], ["Sr", "4c", 0.1193, 0.1787, 0.7462], ["Sr", "4c", 0.2449, 0.4299, 0.2539], ["Sr", "4c", 0.2499, 0.4273, 0.7546], ["Sn", "4c", 0.0542, 0.6066, 0.9884], ["Sn", "4c", 0.0895, 0.6708, 0.5103], ["S", "2a", 0, 0, 0.1324], ["S", "2a", 0, 0, 0.6419], ["S", "2b", 0, 0.5, 0.2077], ["S", "2b", 0, 0.5, 0.7776], ["S", "4c", 0.0543, 0.8983, 0.9954], ["S", "4c", 0.0558, 0.8996, 0.5007], ["S", "4c", 0.1182, 0.325, 0.5022], ["S", "4c", 0.1247, 0.733, 0.773], ["S", "4c", 0.1277, 0.3187, 0.0033], ["S", "4c", 0.1313, 0.7461, 0.2686], ["S", "4c", 0.2446, 0.0727, 0.9908], ["S", "4c", 0.2431, 0.5697, 0.5092]], "relaxed_in": "r²SCAN", "starting_structure": "a guess, made by putting other elements into another crystal's structure, and relaxing or resizing it with learned potentials"}, "values": {"sites": {"Sr1": {"Vzz_1e21_V_per_m2": 2.25, "asymmetry": 0.54, "isotope": "87Sr", "quadrupole_coupling_size_MHz": 16.6, "highest_NQR_line_MHz": 2.7}, "Sr2": {"Vzz_1e21_V_per_m2": -1.56, "asymmetry": 0.93, "isotope": "87Sr", "quadrupole_coupling_size_MHz": 11.5, "highest_NQR_line_MHz": 1.77}, "Sr3": {"Vzz_1e21_V_per_m2": -1.56, "asymmetry": 0.51, "isotope": "87Sr", "quadrupole_coupling_size_MHz": 11.5, "highest_NQR_line_MHz": 1.88}, "Sr4": {"Vzz_1e21_V_per_m2": -1.54, "asymmetry": 0.9, "isotope": "87Sr", "quadrupole_coupling_size_MHz": 11.4, "highest_NQR_line_MHz": 1.77}, "Sn1": {"Vzz_1e21_V_per_m2": -18.4, "asymmetry": 0.21}, "Sn2": {"Vzz_1e21_V_per_m2": 12.7, "asymmetry": 0.23}, "S1": {"Vzz_1e21_V_per_m2": -25.8, "asymmetry": 0.59, "Vzz_axis": "at 90° to its shortest bond (to S)", "isotope": "33S", "quadrupole_coupling_size_MHz": 43.3, "highest_NQR_line_MHz": 22.9}, "S2": {"Vzz_1e21_V_per_m2": -25.1, "asymmetry": 0.59, "Vzz_axis": "at 90° to its shortest bond (to S)", "isotope": "33S", "quadrupole_coupling_size_MHz": 42.0, "highest_NQR_line_MHz": 22.2}, "S3": {"Vzz_1e21_V_per_m2": -10.3, "asymmetry": 0.57, "Vzz_axis": "at 88° to its shortest bond (to Sn)", "isotope": "33S", "quadrupole_coupling_size_MHz": 17.3, "highest_NQR_line_MHz": 9.1}, "S4": {"Vzz_1e21_V_per_m2": -10.4, "asymmetry": 0.74, "Vzz_axis": "at 89° to its shortest bond (to Sn)", "isotope": "33S", "quadrupole_coupling_size_MHz": 17.4, "highest_NQR_line_MHz": 9.48}, "S5": {"Vzz_1e21_V_per_m2": 26.2, "asymmetry": 0.09, "Vzz_axis": "towards a neighbouring S", "isotope": "33S", "quadrupole_coupling_size_MHz": 44.0, "highest_NQR_line_MHz": 22.0}, "S6": {"Vzz_1e21_V_per_m2": 26.2, "asymmetry": 0.05, "Vzz_axis": "towards a neighbouring S", "isotope": "33S", "quadrupole_coupling_size_MHz": 44.0, "highest_NQR_line_MHz": 22.0}, "S7": {"Vzz_1e21_V_per_m2": 14.0, "asymmetry": 0.12, "Vzz_axis": "towards a neighbouring Sn", "isotope": "33S", "quadrupole_coupling_size_MHz": 23.5, "highest_NQR_line_MHz": 11.8}, "S8": {"Vzz_1e21_V_per_m2": 11.0, "asymmetry": 0.9, "Vzz_axis": "towards a neighbouring Sn", "isotope": "33S", "quadrupole_coupling_size_MHz": 18.4, "highest_NQR_line_MHz": 10.4}, "S9": {"Vzz_1e21_V_per_m2": 14.7, "asymmetry": 0.07, "Vzz_axis": "towards a neighbouring Sn", "isotope": "33S", "quadrupole_coupling_size_MHz": 24.7, "highest_NQR_line_MHz": 12.4}, "S10": {"Vzz_1e21_V_per_m2": 12.6, "asymmetry": 0.35, "Vzz_axis": "towards a neighbouring Sn", "isotope": "33S", "quadrupole_coupling_size_MHz": 21.2, "highest_NQR_line_MHz": 10.8}, "S11": {"Vzz_1e21_V_per_m2": 14.6, "asymmetry": 0.1, "Vzz_axis": "towards a neighbouring Sn", "isotope": "33S", "quadrupole_coupling_size_MHz": 24.6, "highest_NQR_line_MHz": 12.3}, "S12": {"Vzz_1e21_V_per_m2": 13.9, "asymmetry": 0.13, "Vzz_axis": "towards a neighbouring Sn", "isotope": "33S", "quadrupole_coupling_size_MHz": 23.3, "highest_NQR_line_MHz": 11.7}}}, "ground_state": {"method": "r²SCAN", "program": "dft", "energy_above_hull_meV_per_atom": 0, "magnetic_order": "none"}, "notes_on_the_results": {"notes": ["By Löwdin's projections, S1's p orbital along the axis of Vzz holds 1.78 electrons, and the two across it 1.16 each on average; S5's p orbital along the axis of Vzz holds 1.03 electrons, and the two across it 1.72 each on average; S6's p orbital along the axis of Vzz holds 1.03 electrons, and the two across it 1.72 each on average. These counts move charge from anions to cations, so they compare only between sites with like neighbours, and to about 0.03 electron. In our tests such counts followed large changes of a gradient, but not always those of about 10%.", "Where the asymmetry is near 1, Vzz's sign and axis say little.", "The remaining notes are on the crystal's structure and ground state.", "Learned potentials relaxed some other structures of this formula and put them higher, and DFT didn't calculate them, so one may still be lower."]}, "run_times": {"this_property": ["r²SCAN single point with electric field gradients (64 atoms, 36 k-points): 69 s on 16 vCPUs (Intel Xeon).", "r²SCAN single point (64 atoms, 36 k-points): 2.0 min on 16 vCPUs (Intel Xeon).", "Together these used 50 vCPU-minutes."]}}